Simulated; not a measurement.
{"material": "amorphous Ga₀.₉Sc₀.₁O₀.₉₁N₀.₃₉ on 4H-SiC", "family": "amorphous insulators on GaN and silicon carbide", "design": {"channel": "4H-SiC", "host": "Ga", "guest": "Sc", "share": 0.1, "nitrogen": 0.3}, "what": "one periodic stack of amorphous Ga₀.₉Sc₀.₁O₀.₉₁N₀.₃₉ and 4H-SiC(0001), with two interfaces", "formula": "Ga46Sc5C120H24N23O54Si120", "method": "Quenched from the melt with the learned potential PET-MAD, and partly relaxed in r²SCAN with the channel's inner planes held. The barriers use this stack's line-up, HSE06 edges for the channel, and dielectric-dependent PBE0 edges for the vibrating glass. The channel is two mirrored halves, whose backs are capped with hydrogen and face each other across a gap.", "check_against_measurements": {"summary": "Barriers for holes were compared with 18 photoemission values from three groups, mostly of simple oxides on GaN. A change of insulator within one group's values was 0.63 eV off, against 1.03 eV for predicting no change, but among the metal oxides alone it was hardly better than predicting no change. Barriers for electrons failed the same check (1.6 eV off, no better than no change), and oxynitrides, the interface's own dipole and the other properties are unchecked.", "properties": {"barrier for holes": {"bar": "missed, with an error in a change of 0.63 eV, where 0.5 was allowed and predicting no change gives 1.03", "least_change_taken_as_resolved": "0.65 eV"}}, "failed": {"barrier for electrons": "an error in a change of 1.63 eV, against a bar of 0.50 and 1.60 for predicting no change"}}, "known_limit": "Against 12 measured cases on GaN and SiC, ten of this method's conduction edges were within about 0.8 eV, as often high as low. MgO's was about 3 eV too low, and that of an oxide of Al and Ti 1.5 eV too high. So a change in the barrier for electrons between insulators was no better than predicting none.", "caveats": ["By our own rule, a cell is partly crystallised if its cations' strongest Bragg peak is over half a perfect crystal's. Glassy ones have 0.15 to 0.4 of it, and some lie between.", "The hybrid's gaps of these glasses can miss those of real films by about 2 eV either way. Silica's is 9.9 eV against a measured 8.9 (Afanas'ev and Stesmans, 2000), and MgO's barriers on GaN are 2.3 eV for holes and 0.1 for electrons, against a measured 1.2 and 2.8 (Supardan and colleagues, 2019)."], "quench_ps": 13.8, "partly_crystallised": false, "strongest_bragg_peak_of_the_cations": 0.305, "barriers_ev": {"electrons": -1.524, "holes": 1.963}, "r2scan_gap_at_one_k_point_ev": 0.86, "largest_force_left_ev_angstrom": 0.05, "structure_from_learned_potential": {"lattice_angstrom": [[9.228, 5.328, 0.0], [-9.228, 5.328, 0.0], [0.0, 0.0, 45.691]], "sites_fractional": [["Si", 0.0078, 0.5079, 0.6023], ["Si", 0.1721, 0.8377, 0.6003], ["Si", 0.9949, 0.0018, 0.6001], ["Si", 0.1707, 0.338, 0.6007], ["Si", 0.3411, 0.6684, 0.6012], ["Si", 0.3308, 0.1671, 0.599], ["Si", 0.4998, 0.499, 0.5979], ["Si", 0.6642, 0.8335, 0.5991], ["Si", 0.5027, 0.0028, 0.6007], ["Si", 0.6639, 0.3345, 0.5994], ["Si", 0.8338, 0.668, 0.6027], ["Si", 0.8328, 0.1713, 0.6014], ["C", 0.1717, 0.6708, 0.587], ["C", 0.3351, 0.0027, 0.5861], ["C", 0.1642, 0.1678, 0.5866], ["C", 0.3345, 0.5012, 0.5853], ["C", 0.5003, 0.8363, 0.5856], ["C", 0.4985, 0.3318, 0.585], ["C", 0.6687, 0.6673, 0.5862], ["C", 0.8319, 0.004, 0.5858], ["C", 0.6678, 0.1701, 0.5863], ["C", 0.8355, 0.5022, 0.5879], ["C", 0.0012, 0.8356, 0.5876], ["C", 0.0021, 0.3375, 0.5876], ["Si", 0.1675, 0.6672, 0.5454], ["Si", 0.3336, 0.0001, 0.5448], ["Si", 0.1658, 0.1669, 0.545], ["Si", 0.3331, 0.5004, 0.5446], ["Si", 0.4996, 0.8338, 0.5449], ["Si", 0.4997, 0.3327, 0.5442], ["Si", 0.6675, 0.6669, 0.545], ["Si", 0.833, 0.0011, 0.5449], ["Si", 0.667, 0.167, 0.545], ["Si", 0.8341, 0.5006, 0.5457], ["Si", 0.9999, 0.8334, 0.5455], ["Si", 0.0002, 0.3342, 0.5456], ["C", 0.1667, 0.5, 0.531], ["C", 0.3333, 0.8333, 0.531], ["C", 0.1667, 1.0, 0.531], ["C", 0.3333, 0.3333, 0.531], ["C", 0.5, 0.6667, 0.531], ["C", 0.5, 0.1667, 0.531], ["C", 0.6667, 0.5, 0.531], ["C", 0.8333, 0.8333, 0.531], ["C", 0.6667, 1.0, 0.531], ["C", 0.8333, 0.3333, 0.531], ["C", 0.0, 0.6667, 0.531], ["C", 0.0, 0.1667, 0.531], ["Si", 0.1667, 0.5, 0.4896], ["Si", 0.3333, 0.8333, 0.4896], ["Si", 0.1667, 1.0, 0.4896], ["Si", 0.3333, 0.3333, 0.4896], ["Si", 0.5, 0.6667, 0.4896], ["Si", 0.5, 0.1667, 0.4896], ["Si", 0.6667, 0.5, 0.4896], ["Si", 0.8333, 0.8333, 0.4896], ["Si", 0.6667, 1.0, 0.4896], ["Si", 0.8333, 0.3333, 0.4896], ["Si", 0.0, 0.6667, 0.4896], ["Si", 0.0, 0.1667, 0.4896], ["C", 0.1667, 0.6667, 0.4758], ["C", 0.3333, 0.0, 0.4758], ["C", 0.1667, 0.1667, 0.4758], ["C", 0.3333, 0.5, 0.4758], ["C", 0.5, 0.8333, 0.4758], ["C", 0.5, 0.3333, 0.4758], ["C", 0.6667, 0.6667, 0.4758], ["C", 0.8333, 0.0, 0.4758], ["C", 0.6667, 0.1667, 0.4758], ["C", 0.8333, 0.5, 0.4758], ["C", 0.0, 0.8333, 0.4758], ["C", 0.0, 0.3333, 0.4758], ["Si", 0.1667, 0.6667, 0.4344], ["Si", 0.3333, 0.0, 0.4344], ["Si", 0.1667, 0.1667, 0.4344], ["Si", 0.3333, 0.5, 0.4344], ["Si", 0.5, 0.8333, 0.4344], ["Si", 0.5, 0.3333, 0.4344], ["Si", 0.6667, 0.6667, 0.4344], ["Si", 0.8333, 0.0, 0.4344], ["Si", 0.6667, 0.1667, 0.4344], ["Si", 0.8333, 0.5, 0.4344], ["Si", 0.0, 0.8333, 0.4344], ["Si", 0.0, 0.3333, 0.4344], ["C", 1.0, 0.5, 0.4208], ["C", 0.1667, 0.8333, 0.4208], ["C", 0.0, 0.0, 0.4208], ["C", 0.1667, 0.3333, 0.4208], ["C", 0.3333, 0.6667, 0.4208], ["C", 0.3333, 0.1667, 0.4208], ["C", 0.5, 0.5, 0.4208], ["C", 0.6667, 0.8333, 0.4208], ["C", 0.5, 1.0, 0.4208], ["C", 0.6667, 0.3333, 0.4208], ["C", 0.8333, 0.6667, 0.4208], ["C", 0.8333, 0.1667, 0.4208], ["Si", 1.0, 0.5, 0.3793], ["Si", 0.1667, 0.8333, 0.3793], ["Si", 0.0, 0.0, 0.3793], ["Si", 0.1667, 0.3333, 0.3793], ["Si", 0.3333, 0.6667, 0.3793], ["Si", 0.3333, 0.1667, 0.3793], ["Si", 0.5, 0.5, 0.3793], ["Si", 0.6667, 0.8333, 0.3793], ["Si", 0.5, 1.0, 0.3793], ["Si", 0.6667, 0.3333, 0.3793], ["Si", 0.8333, 0.6667, 0.3793], ["Si", 0.8333, 0.1667, 0.3793], ["C", 0.1667, 0.6667, 0.3655], ["C", 0.3333, 0.0, 0.3655], ["C", 0.1667, 0.1667, 0.3655], ["C", 0.3333, 0.5, 0.3655], ["C", 0.5, 0.8333, 0.3655], ["C", 0.5, 0.3333, 0.3655], ["C", 0.6667, 0.6667, 0.3655], ["C", 0.8333, 0.0, 0.3655], ["C", 0.6667, 0.1667, 0.3655], ["C", 0.8333, 0.5, 0.3655], ["C", 0.0, 0.8333, 0.3655], ["C", 0.0, 0.3333, 0.3655], ["H", 0.1667, 0.6667, 0.3421], ["H", 0.3333, 0.0, 0.3421], ["H", 0.1667, 0.1667, 0.3421], ["H", 0.3333, 0.5, 0.3421], ["H", 0.5, 0.8333, 0.3421], ["H", 0.5, 0.3333, 0.3421], ["H", 0.6667, 0.6667, 0.3421], ["H", 0.8333, 0.0, 0.3421], ["H", 0.6667, 0.1667, 0.3421], ["H", 0.8333, 0.5, 0.3421], ["H", 0.0, 0.8333, 0.3421], ["H", 0.0, 0.3333, 0.3421], ["Si", 0.9984, 0.4971, 0.9981], ["Si", 0.1617, 0.8289, 0.9999], ["Si", 0.003, 0.0022, 0.9985], ["Si", 0.1648, 0.3318, 0.0026], ["Si", 0.3301, 0.6627, 0.0015], ["Si", 0.3316, 0.1635, 0.0015], ["Si", 0.4945, 0.4973, 0.0017], ["Si", 0.6654, 0.8347, 0.9988], ["Si", 0.4946, 0.9954, 0.0001], ["Si", 0.666, 0.3318, 0.0], ["Si", 0.8278, 0.6629, 0.9986], ["Si", 0.8305, 0.1637, 0.9989], ["C", 0.163, 0.6635, 0.0134], ["C", 0.3296, 0.9955, 0.0141], ["C", 0.1666, 0.1649, 0.0148], ["C", 0.3316, 0.4991, 0.0156], ["C", 0.4987, 0.8319, 0.0136], ["C", 0.4998, 0.3319, 0.0139], ["C", 0.6635, 0.6665, 0.0131], ["C", 0.8328, 0.9983, 0.0129], ["C", 0.6626, 0.1638, 0.013], ["C", 0.8319, 0.4985, 0.0132], ["C", 0.9958, 0.8304, 0.0125], ["C", 0.996, 0.3312, 0.0138], ["Si", 0.1654, 0.6657, 0.0549], ["Si", 0.3325, 0.9989, 0.0553], ["Si", 0.1661, 0.1658, 0.0555], ["Si", 0.3332, 0.5001, 0.056], ["Si", 0.5003, 0.8334, 0.0551], ["Si", 0.5004, 0.3332, 0.0553], ["Si", 0.6666, 0.6673, 0.0548], ["Si", 0.8335, 0.9998, 0.0544], ["Si", 0.6662, 0.1664, 0.0547], ["Si", 0.8335, 0.4999, 0.0546], ["Si", 0.9989, 0.8327, 0.0544], ["Si", 0.9987, 0.333, 0.0549], ["C", 0.1667, 0.5, 0.0688], ["C", 0.3333, 0.8333, 0.0688], ["C", 0.1667, 1.0, 0.0688], ["C", 0.3333, 0.3333, 0.0688], ["C", 0.5, 0.6667, 0.0688], ["C", 0.5, 0.1667, 0.0688], ["C", 0.6667, 0.5, 0.0688], ["C", 0.8333, 0.8333, 0.0688], ["C", 0.6667, 1.0, 0.0688], ["C", 0.8333, 0.3333, 0.0688], ["C", 0.0, 0.6667, 0.0688], ["C", 0.0, 0.1667, 0.0688], ["Si", 0.1667, 0.5, 0.1102], ["Si", 0.3333, 0.8333, 0.1102], ["Si", 0.1667, 1.0, 0.1102], ["Si", 0.3333, 0.3333, 0.1102], ["Si", 0.5, 0.6667, 0.1102], ["Si", 0.5, 0.1667, 0.1102], ["Si", 0.6667, 0.5, 0.1102], ["Si", 0.8333, 0.8333, 0.1102], ["Si", 0.6667, 1.0, 0.1102], ["Si", 0.8333, 0.3333, 0.1102], ["Si", 0.0, 0.6667, 0.1102], ["Si", 0.0, 0.1667, 0.1102], ["C", 0.1667, 0.6667, 0.124], ["C", 0.3333, 0.0, 0.124], ["C", 0.1667, 0.1667, 0.124], ["C", 0.3333, 0.5, 0.124], ["C", 0.5, 0.8333, 0.124], ["C", 0.5, 0.3333, 0.124], ["C", 0.6667, 0.6667, 0.124], ["C", 0.8333, 0.0, 0.124], ["C", 0.6667, 0.1667, 0.124], ["C", 0.8333, 0.5, 0.124], ["C", 0.0, 0.8333, 0.124], ["C", 0.0, 0.3333, 0.124], ["Si", 0.1667, 0.6667, 0.1653], ["Si", 0.3333, 0.0, 0.1653], ["Si", 0.1667, 0.1667, 0.1653], ["Si", 0.3333, 0.5, 0.1653], ["Si", 0.5, 0.8333, 0.1653], ["Si", 0.5, 0.3333, 0.1653], ["Si", 0.6667, 0.6667, 0.1653], ["Si", 0.8333, 0.0, 0.1653], ["Si", 0.6667, 0.1667, 0.1653], ["Si", 0.8333, 0.5, 0.1653], ["Si", 0.0, 0.8333, 0.1653], ["Si", 0.0, 0.3333, 0.1653], ["C", 1.0, 0.5, 0.179], ["C", 0.1667, 0.8333, 0.179], ["C", 0.0, 0.0, 0.179], ["C", 0.1667, 0.3333, 0.179], ["C", 0.3333, 0.6667, 0.179], ["C", 0.3333, 0.1667, 0.179], ["C", 0.5, 0.5, 0.179], ["C", 0.6667, 0.8333, 0.179], ["C", 0.5, 1.0, 0.179], ["C", 0.6667, 0.3333, 0.179], ["C", 0.8333, 0.6667, 0.179], ["C", 0.8333, 0.1667, 0.179], ["Si", 1.0, 0.5, 0.2204], ["Si", 0.1667, 0.8333, 0.2204], ["Si", 0.0, 0.0, 0.2204], ["Si", 0.1667, 0.3333, 0.2204], ["Si", 0.3333, 0.6667, 0.2204], ["Si", 0.3333, 0.1667, 0.2204], ["Si", 0.5, 0.5, 0.2204], ["Si", 0.6667, 0.8333, 0.2204], ["Si", 0.5, 1.0, 0.2204], ["Si", 0.6667, 0.3333, 0.2204], ["Si", 0.8333, 0.6667, 0.2204], ["Si", 0.8333, 0.1667, 0.2204], ["C", 0.1667, 0.6667, 0.2342], ["C", 0.3333, 0.0, 0.2342], ["C", 0.1667, 0.1667, 0.2342], ["C", 0.3333, 0.5, 0.2342], ["C", 0.5, 0.8333, 0.2342], ["C", 0.5, 0.3333, 0.2342], ["C", 0.6667, 0.6667, 0.2342], ["C", 0.8333, 0.0, 0.2342], ["C", 0.6667, 0.1667, 0.2342], ["C", 0.8333, 0.5, 0.2342], ["C", 0.0, 0.8333, 0.2342], ["C", 0.0, 0.3333, 0.2342], ["H", 0.1667, 0.6667, 0.2576], ["H", 0.3333, 0.0, 0.2576], ["H", 0.1667, 0.1667, 0.2576], ["H", 0.3333, 0.5, 0.2576], ["H", 0.5, 0.8333, 0.2576], ["H", 0.5, 0.3333, 0.2576], ["H", 0.6667, 0.6667, 0.2576], ["H", 0.8333, 0.0, 0.2576], ["H", 0.6667, 0.1667, 0.2576], ["H", 0.8333, 0.5, 0.2576], ["H", 0.0, 0.8333, 0.2576], ["H", 0.0, 0.3333, 0.2576], ["Ga", 0.8459, 0.662, 0.8714], ["O", 0.8464, 0.3068, 0.737], ["O", 0.7964, 0.3488, 0.6809], ["Ga", 0.5407, 0.5986, 0.8942], ["O", 0.3795, 0.4615, 0.7529], ["O", 0.6285, 0.2972, 0.795], ["N", 0.438, 0.4336, 0.6875], ["O", 0.5072, 0.015, 0.6362], ["O", 0.1218, 0.5405, 0.8862], ["Ga", 0.4461, 0.1989, 0.7194], ["O", 0.5756, 0.4524, 0.9098], ["O", 0.5891, 0.5106, 0.8093], ["Ga", 0.5896, 0.1191, 0.777], ["Ga", 0.7713, 0.4866, 0.8097], ["Ga", 0.6786, 0.98, 0.8162], ["Ga", 0.46, 0.2843, 0.8125], ["O", 0.4746, 0.252, 0.8507], ["N", 0.838, 0.6658, 0.6406], ["O", 0.1418, 0.7882, 0.8106], ["Ga", 0.086, 0.2267, 0.8887], ["Ga", 0.2826, 0.6514, 0.718], ["Ga", 0.0918, 0.7911, 0.7115], ["Ga", 0.0568, 0.0634, 0.7109], ["N", 0.2647, 0.0627, 0.912], ["N", 0.4617, 0.052, 0.7442], ["O", 0.6715, 0.3386, 0.9627], ["Ga", 0.2635, 0.9957, 0.7584], ["O", 0.6512, 0.7989, 0.8058], ["O", 0.191, 0.8466, 0.6371], ["O", 0.8065, 0.6479, 0.9629], ["O", 0.8329, 0.503, 0.8497], ["N", 0.1977, 0.6098, 0.7553], ["N", 0.0258, 0.5238, 0.6407], ["Ga", 0.7479, 0.0988, 0.891], ["N", 0.2434, 0.1408, 0.7351], ["O", 0.6077, 0.3778, 0.7304], ["N", 0.3529, 0.664, 0.6381], ["Ga", 0.3214, 0.9806, 0.9419], ["O", 0.8142, 0.2928, 0.9021], ["Ga", 0.6467, 0.1709, 0.6597], ["O", 0.9347, 0.4951, 0.7898], ["N", 0.0142, 0.0171, 0.9614], ["O", 0.972, 0.9962, 0.6361], ["O", 0.4728, 0.9746, 0.9637], ["O", 0.3089, 0.8086, 0.9201], ["O", 0.0836, 0.3161, 0.8521], ["O", 0.0029, 0.0294, 0.8066], ["Ga", 0.9138, 0.3268, 0.775], ["O", 0.5059, 0.9743, 0.8085], ["Ga", 0.2506, 0.2713, 0.7612], ["Ga", 0.2767, 0.0108, 0.663], ["N", 0.2682, 0.8009, 0.6954], ["Ga", 0.1353, 0.2036, 0.8274], ["N", 0.0932, 0.9392, 0.6863], ["Sc", 0.0909, 0.6595, 0.9314], ["N", 0.6986, 0.7117, 0.8707], ["O", 0.4513, 0.6453, 0.9216], ["Sc", 0.3963, 0.2827, 0.886], ["Ga", 0.3657, 0.5202, 0.66], ["O", 0.1807, 0.3386, 0.9677], ["O", 0.0076, 0.1997, 0.6946], ["N", 0.7784, 0.1311, 0.7881], ["Ga", 0.4721, 0.9438, 0.7091], ["Ga", 0.6487, 0.4912, 0.9466], ["O", 0.4867, 0.487, 0.9654], ["O", 0.425, 0.7235, 0.864], ["Ga", 0.4036, 0.8554, 0.8841], ["O", 0.163, 0.8268, 0.9636], ["Sc", 0.2623, 0.5076, 0.7805], ["Ga", 0.8394, 0.1499, 0.7156], ["Ga", 0.6876, 0.6749, 0.7807], ["Ga", 0.2477, 0.5246, 0.8598], ["Ga", 0.3177, 0.477, 0.9428], ["N", 0.6799, 0.6692, 0.7411], ["N", 0.2397, 0.3155, 0.915], ["O", 0.325, 0.1681, 0.6353], ["O", 0.6634, 0.8514, 0.962], ["O", 0.6676, 0.0568, 0.6936], ["N", 0.087, 0.8285, 0.752], ["Ga", 0.7913, 0.4278, 0.7167], ["Ga", 0.0052, 0.8513, 0.8164], ["O", 0.9239, 0.6088, 0.7009], ["O", 0.8511, 0.6914, 0.8], ["N", 0.9956, 0.4969, 0.9602], ["N", 0.4598, 0.148, 0.6812], ["O", 0.802, 0.8821, 0.6844], ["Ga", 0.8607, 0.0244, 0.9446], ["Ga", 0.8684, 0.5271, 0.6588], ["O", 0.3094, 0.5693, 0.8207], ["O", 0.3989, 0.4707, 0.8667], ["N", 0.8254, 0.1734, 0.6401], ["O", 0.5736, 0.9646, 0.9065], ["Ga", 0.7031, 0.8294, 0.7207], ["N", 0.8766, 0.0095, 0.7366], ["Ga", 0.5287, 0.5077, 0.7228], ["O", 0.3319, 0.1508, 0.9657], ["Ga", 0.8391, 0.9123, 0.8711], ["O", 0.6632, 0.8316, 0.6342], ["O", 0.3091, 0.926, 0.8608], ["O", 0.502, 0.7881, 0.7193], ["Ga", 0.1712, 0.9716, 0.8772], ["O", 0.179, 0.346, 0.6369], ["O", 0.9194, 0.6071, 0.9032], ["Ga", 0.9274, 0.8369, 0.6614], ["Ga", 0.3268, 0.935, 0.8206], ["Ga", 0.9152, 0.0724, 0.7747], ["O", 0.7518, 0.0178, 0.8536], ["Sc", 0.5215, 0.6364, 0.8347], ["Ga", 0.1843, 0.1502, 0.9407], ["O", 0.2079, 0.5168, 0.6874], ["N", 0.8189, 0.1587, 0.9616], ["O", 0.2924, 0.3017, 0.8025], ["O", 0.3253, 0.0782, 0.7975], ["Ga", 0.4786, 0.3274, 0.6587], ["Ga", 0.4857, 0.8183, 0.9416], ["Ga", 0.8412, 0.3248, 0.9449], ["Sc", 0.029, 0.3455, 0.6628], ["Ga", 0.2143, 0.6875, 0.6577], ["O", 0.4869, 0.478, 0.6332], ["Ga", 0.0888, 0.6803, 0.773], ["Ga", 0.927, 0.4609, 0.8796], ["N", 0.9001, 0.0592, 0.9021], ["Ga", 0.7882, 0.9917, 0.6538], ["O", 0.6484, 0.334, 0.6361], ["O", 0.1829, 0.1475, 0.8627], ["O", 0.3348, 0.6555, 0.9657], ["O", 0.0735, 0.2848, 0.7747], ["N", 0.9867, 0.8583, 0.8588]]}, "structure_after_r2scan": {"lattice_angstrom": [[9.228, 5.328, 0.0], [-9.228, 5.328, 0.0], [0.0, 0.0, 45.691]], "sites_fractional": [["Si", 0.0079, 0.507, 0.6018], ["Si", 0.1724, 0.8374, 0.5999], ["Si", 0.9954, 0.0006, 0.5996], ["Si", 0.171, 0.3368, 0.6001], ["Si", 0.3412, 0.6678, 0.6008], ["Si", 0.3314, 0.167, 0.5986], ["Si", 0.4998, 0.4987, 0.5975], ["Si", 0.6641, 0.8329, 0.5989], ["Si", 0.5025, 0.0025, 0.6003], ["Si", 0.6645, 0.3346, 0.599], ["Si", 0.834, 0.6674, 0.6022], ["Si", 0.8326, 0.1699, 0.601], ["C", 0.1718, 0.6705, 0.5869], ["C", 0.3352, 0.0025, 0.586], ["C", 0.1645, 0.1669, 0.5864], ["C", 0.3348, 0.5007, 0.5851], ["C", 0.5005, 0.836, 0.5856], ["C", 0.4991, 0.3319, 0.5849], ["C", 0.6685, 0.667, 0.5862], ["C", 0.8322, 0.003, 0.5858], ["C", 0.668, 0.1698, 0.5862], ["C", 0.8357, 0.5016, 0.5876], ["C", 0.0017, 0.835, 0.5875], ["C", 0.0021, 0.3365, 0.5875], ["Si", 0.1677, 0.6672, 0.5452], ["Si", 0.3337, 0.0001, 0.5447], ["Si", 0.1659, 0.1666, 0.5448], ["Si", 0.3332, 0.5003, 0.5444], ["Si", 0.4997, 0.8338, 0.5448], ["Si", 0.4998, 0.3326, 0.5441], ["Si", 0.6674, 0.6668, 0.5449], ["Si", 0.833, 0.0009, 0.5448], ["Si", 0.667, 0.1669, 0.5449], ["Si", 0.8341, 0.5004, 0.5454], ["Si", 0.0, 0.8333, 0.5453], ["Si", 0.0001, 0.3339, 0.5454], ["C", 0.1667, 0.5, 0.531], ["C", 0.3333, 0.8333, 0.531], ["C", 0.1667, 1.0, 0.531], ["C", 0.3333, 0.3333, 0.531], ["C", 0.5, 0.6667, 0.531], ["C", 0.5, 0.1667, 0.531], ["C", 0.6667, 0.5, 0.531], ["C", 0.8333, 0.8333, 0.531], ["C", 0.6667, 1.0, 0.531], ["C", 0.8333, 0.3333, 0.531], ["C", 0.0, 0.6667, 0.531], ["C", 0.0, 0.1667, 0.531], ["Si", 0.1667, 0.5, 0.4896], ["Si", 0.3333, 0.8333, 0.4896], ["Si", 0.1667, 1.0, 0.4896], ["Si", 0.3333, 0.3333, 0.4896], ["Si", 0.5, 0.6667, 0.4896], ["Si", 0.5, 0.1667, 0.4896], ["Si", 0.6667, 0.5, 0.4896], ["Si", 0.8333, 0.8333, 0.4896], ["Si", 0.6667, 1.0, 0.4896], ["Si", 0.8333, 0.3333, 0.4896], ["Si", 0.0, 0.6667, 0.4896], ["Si", 0.0, 0.1667, 0.4896], ["C", 0.1667, 0.6667, 0.4758], ["C", 0.3333, 0.0, 0.4758], ["C", 0.1667, 0.1667, 0.4758], ["C", 0.3333, 0.5, 0.4758], ["C", 0.5, 0.8333, 0.4758], ["C", 0.5, 0.3333, 0.4758], ["C", 0.6667, 0.6667, 0.4758], ["C", 0.8333, 0.0, 0.4758], ["C", 0.6667, 0.1667, 0.4758], ["C", 0.8333, 0.5, 0.4758], ["C", 0.0, 0.8333, 0.4758], ["C", 0.0, 0.3333, 0.4758], ["Si", 0.1667, 0.6667, 0.4344], ["Si", 0.3333, 0.0, 0.4344], ["Si", 0.1667, 0.1667, 0.4344], ["Si", 0.3333, 0.5, 0.4344], ["Si", 0.5, 0.8333, 0.4344], ["Si", 0.5, 0.3333, 0.4344], ["Si", 0.6667, 0.6667, 0.4344], ["Si", 0.8333, 0.0, 0.4344], ["Si", 0.6667, 0.1667, 0.4344], ["Si", 0.8333, 0.5, 0.4344], ["Si", 0.0, 0.8333, 0.4344], ["Si", 0.0, 0.3333, 0.4344], ["C", 1.0, 0.5, 0.4208], ["C", 0.1667, 0.8333, 0.4208], ["C", 0.0, 0.0, 0.4208], ["C", 0.1667, 0.3333, 0.4208], ["C", 0.3333, 0.6667, 0.4208], ["C", 0.3333, 0.1667, 0.4208], ["C", 0.5, 0.5, 0.4208], ["C", 0.6667, 0.8333, 0.4208], ["C", 0.5, 1.0, 0.4208], ["C", 0.6667, 0.3333, 0.4208], ["C", 0.8333, 0.6667, 0.4208], ["C", 0.8333, 0.1667, 0.4208], ["Si", 1.0, 0.5, 0.3793], ["Si", 0.1667, 0.8333, 0.3793], ["Si", 0.0, 0.0, 0.3793], ["Si", 0.1667, 0.3333, 0.3793], ["Si", 0.3333, 0.6667, 0.3793], ["Si", 0.3333, 0.1667, 0.3793], ["Si", 0.5, 0.5, 0.3793], ["Si", 0.6667, 0.8333, 0.3793], ["Si", 0.5, 1.0, 0.3793], ["Si", 0.6667, 0.3333, 0.3793], ["Si", 0.8333, 0.6667, 0.3793], ["Si", 0.8333, 0.1667, 0.3793], ["C", 0.1667, 0.6667, 0.3655], ["C", 0.3333, 0.0, 0.3655], ["C", 0.1667, 0.1667, 0.3655], ["C", 0.3333, 0.5, 0.3655], ["C", 0.5, 0.8333, 0.3655], ["C", 0.5, 0.3333, 0.3655], ["C", 0.6667, 0.6667, 0.3655], ["C", 0.8333, 0.0, 0.3655], ["C", 0.6667, 0.1667, 0.3655], ["C", 0.8333, 0.5, 0.3655], ["C", 0.0, 0.8333, 0.3655], ["C", 0.0, 0.3333, 0.3655], ["H", 0.1667, 0.6667, 0.3421], ["H", 0.3333, 0.0, 0.3421], ["H", 0.1667, 0.1667, 0.3421], ["H", 0.3333, 0.5, 0.3421], ["H", 0.5, 0.8333, 0.3421], ["H", 0.5, 0.3333, 0.3421], ["H", 0.6667, 0.6667, 0.3421], ["H", 0.8333, 0.0, 0.3421], ["H", 0.6667, 0.1667, 0.3421], ["H", 0.8333, 0.5, 0.3421], ["H", 0.0, 0.8333, 0.3421], ["H", 0.0, 0.3333, 0.3421], ["Si", 0.9992, 0.4969, 0.9981], ["Si", 0.163, 0.8293, 0.0001], ["Si", 0.0039, 0.0013, 0.9983], ["Si", 0.1659, 0.3312, 0.0021], ["Si", 0.331, 0.6623, 0.0012], ["Si", 0.3327, 0.1637, 0.0015], ["Si", 0.4954, 0.4971, 0.0016], ["Si", 0.6662, 0.8342, 0.9987], ["Si", 0.4955, 0.9954, 0.0001], ["Si", 0.6667, 0.3314, 0.0001], ["Si", 0.829, 0.6628, 0.9986], ["Si", 0.8312, 0.1632, 0.9987], ["C", 0.1644, 0.6638, 0.0132], ["C", 0.3308, 0.996, 0.0141], ["C", 0.1673, 0.1646, 0.0146], ["C", 0.3321, 0.4986, 0.0152], ["C", 0.4993, 0.8314, 0.0133], ["C", 0.5006, 0.3319, 0.0138], ["C", 0.6643, 0.6662, 0.0129], ["C", 0.8336, 0.9978, 0.0127], ["C", 0.6636, 0.1635, 0.0128], ["C", 0.8328, 0.4983, 0.0131], ["C", 0.9968, 0.8302, 0.0125], ["C", 0.9972, 0.3307, 0.0135], ["Si", 0.1655, 0.6656, 0.0549], ["Si", 0.3327, 0.9989, 0.0553], ["Si", 0.1663, 0.1657, 0.0554], ["Si", 0.3333, 0.5, 0.0559], ["Si", 0.5002, 0.8331, 0.055], ["Si", 0.5004, 0.3331, 0.0553], ["Si", 0.6666, 0.6672, 0.0547], ["Si", 0.8336, 0.9997, 0.0544], ["Si", 0.6662, 0.1663, 0.0548], ["Si", 0.8336, 0.4998, 0.0547], ["Si", 0.999, 0.8325, 0.0545], ["Si", 0.9989, 0.3328, 0.0548], ["C", 0.1667, 0.5, 0.0688], ["C", 0.3333, 0.8333, 0.0688], ["C", 0.1667, 1.0, 0.0688], ["C", 0.3333, 0.3333, 0.0688], ["C", 0.5, 0.6667, 0.0688], ["C", 0.5, 0.1667, 0.0688], ["C", 0.6667, 0.5, 0.0688], ["C", 0.8333, 0.8333, 0.0688], ["C", 0.6667, 1.0, 0.0688], ["C", 0.8333, 0.3333, 0.0688], ["C", 0.0, 0.6667, 0.0688], ["C", 0.0, 0.1667, 0.0688], ["Si", 0.1667, 0.5, 0.1102], ["Si", 0.3333, 0.8333, 0.1102], ["Si", 0.1667, 1.0, 0.1102], ["Si", 0.3333, 0.3333, 0.1102], ["Si", 0.5, 0.6667, 0.1102], ["Si", 0.5, 0.1667, 0.1102], ["Si", 0.6667, 0.5, 0.1102], ["Si", 0.8333, 0.8333, 0.1102], ["Si", 0.6667, 1.0, 0.1102], ["Si", 0.8333, 0.3333, 0.1102], ["Si", 0.0, 0.6667, 0.1102], ["Si", 0.0, 0.1667, 0.1102], ["C", 0.1667, 0.6667, 0.124], ["C", 0.3333, 0.0, 0.124], ["C", 0.1667, 0.1667, 0.124], ["C", 0.3333, 0.5, 0.124], ["C", 0.5, 0.8333, 0.124], ["C", 0.5, 0.3333, 0.124], ["C", 0.6667, 0.6667, 0.124], ["C", 0.8333, 0.0, 0.124], ["C", 0.6667, 0.1667, 0.124], ["C", 0.8333, 0.5, 0.124], ["C", 0.0, 0.8333, 0.124], ["C", 0.0, 0.3333, 0.124], ["Si", 0.1667, 0.6667, 0.1653], ["Si", 0.3333, 0.0, 0.1653], ["Si", 0.1667, 0.1667, 0.1653], ["Si", 0.3333, 0.5, 0.1653], ["Si", 0.5, 0.8333, 0.1653], ["Si", 0.5, 0.3333, 0.1653], ["Si", 0.6667, 0.6667, 0.1653], ["Si", 0.8333, 0.0, 0.1653], ["Si", 0.6667, 0.1667, 0.1653], ["Si", 0.8333, 0.5, 0.1653], ["Si", 0.0, 0.8333, 0.1653], ["Si", 0.0, 0.3333, 0.1653], ["C", 1.0, 0.5, 0.179], ["C", 0.1667, 0.8333, 0.179], ["C", 0.0, 0.0, 0.179], ["C", 0.1667, 0.3333, 0.179], ["C", 0.3333, 0.6667, 0.179], ["C", 0.3333, 0.1667, 0.179], ["C", 0.5, 0.5, 0.179], ["C", 0.6667, 0.8333, 0.179], ["C", 0.5, 1.0, 0.179], ["C", 0.6667, 0.3333, 0.179], ["C", 0.8333, 0.6667, 0.179], ["C", 0.8333, 0.1667, 0.179], ["Si", 1.0, 0.5, 0.2204], ["Si", 0.1667, 0.8333, 0.2204], ["Si", 0.0, 0.0, 0.2204], ["Si", 0.1667, 0.3333, 0.2204], ["Si", 0.3333, 0.6667, 0.2204], ["Si", 0.3333, 0.1667, 0.2204], ["Si", 0.5, 0.5, 0.2204], ["Si", 0.6667, 0.8333, 0.2204], ["Si", 0.5, 1.0, 0.2204], ["Si", 0.6667, 0.3333, 0.2204], ["Si", 0.8333, 0.6667, 0.2204], ["Si", 0.8333, 0.1667, 0.2204], ["C", 0.1667, 0.6667, 0.2342], ["C", 0.3333, 0.0, 0.2342], ["C", 0.1667, 0.1667, 0.2342], ["C", 0.3333, 0.5, 0.2342], ["C", 0.5, 0.8333, 0.2342], ["C", 0.5, 0.3333, 0.2342], ["C", 0.6667, 0.6667, 0.2342], ["C", 0.8333, 0.0, 0.2342], ["C", 0.6667, 0.1667, 0.2342], ["C", 0.8333, 0.5, 0.2342], ["C", 0.0, 0.8333, 0.2342], ["C", 0.0, 0.3333, 0.2342], ["H", 0.1667, 0.6667, 0.2576], ["H", 0.3333, 0.0, 0.2576], ["H", 0.1667, 0.1667, 0.2576], ["H", 0.3333, 0.5, 0.2576], ["H", 0.5, 0.8333, 0.2576], ["H", 0.5, 0.3333, 0.2576], ["H", 0.6667, 0.6667, 0.2576], ["H", 0.8333, 0.0, 0.2576], ["H", 0.6667, 0.1667, 0.2576], ["H", 0.8333, 0.5, 0.2576], ["H", 0.0, 0.8333, 0.2576], ["H", 0.0, 0.3333, 0.2576], ["Ga", 0.8503, 0.661, 0.8713], ["O", 0.8508, 0.3046, 0.7368], ["O", 0.7965, 0.3463, 0.681], ["Ga", 0.5475, 0.5992, 0.8947], ["O", 0.3832, 0.4597, 0.7522], ["O", 0.6335, 0.294, 0.7951], ["N", 0.4466, 0.4375, 0.6869], ["O", 0.5063, 0.0152, 0.6359], ["O", 0.1274, 0.5379, 0.8849], ["Ga", 0.4509, 0.197, 0.7191], ["O", 0.5827, 0.4536, 0.91], ["O", 0.5942, 0.5092, 0.8089], ["Ga", 0.5923, 0.1156, 0.7767], ["Ga", 0.7765, 0.4848, 0.8097], ["Ga", 0.6829, 0.9789, 0.8164], ["Ga", 0.4658, 0.2828, 0.8127], ["O", 0.481, 0.2547, 0.8509], ["N", 0.8407, 0.6645, 0.6403], ["O", 0.1468, 0.7871, 0.8103], ["Ga", 0.0914, 0.2255, 0.8883], ["Ga", 0.2842, 0.6462, 0.7175], ["Ga", 0.0959, 0.7895, 0.711], ["Ga", 0.0595, 0.0608, 0.7106], ["N", 0.2667, 0.0625, 0.9121], ["N", 0.4651, 0.0497, 0.7437], ["O", 0.6725, 0.3375, 0.9626], ["Ga", 0.2677, 0.9943, 0.7585], ["O", 0.6586, 0.7986, 0.8058], ["O", 0.1921, 0.8455, 0.6368], ["O", 0.8102, 0.6489, 0.9627], ["O", 0.8393, 0.5032, 0.8494], ["N", 0.1999, 0.6061, 0.7549], ["N", 0.0256, 0.5213, 0.6404], ["Ga", 0.7531, 0.0986, 0.8911], ["N", 0.2481, 0.1391, 0.7348], ["O", 0.6121, 0.3759, 0.73], ["N", 0.3506, 0.6606, 0.6378], ["Ga", 0.3239, 0.9828, 0.9423], ["O", 0.82, 0.2933, 0.9019], ["Ga", 0.6489, 0.1687, 0.6591], ["O", 0.937, 0.4924, 0.789], ["N", 0.0153, 0.0154, 0.9609], ["O", 0.972, 0.9933, 0.6358], ["O", 0.4747, 0.9747, 0.9635], ["O", 0.3109, 0.8087, 0.9199], ["O", 0.0916, 0.314, 0.8513], ["O", 0.0115, 0.0281, 0.8061], ["Ga", 0.9176, 0.3235, 0.7749], ["O", 0.5086, 0.9674, 0.8074], ["Ga", 0.2552, 0.2701, 0.7609], ["Ga", 0.282, 0.0121, 0.6621], ["N", 0.2715, 0.7969, 0.6952], ["Ga", 0.1433, 0.2018, 0.8273], ["N", 0.0978, 0.9382, 0.6859], ["Sc", 0.093, 0.663, 0.9326], ["N", 0.7033, 0.7113, 0.8706], ["O", 0.4545, 0.647, 0.9208], ["Sc", 0.4024, 0.283, 0.8865], ["Ga", 0.3691, 0.5203, 0.6595], ["O", 0.1831, 0.3363, 0.9669], ["O", 0.0076, 0.1949, 0.694], ["N", 0.782, 0.1274, 0.7875], ["Ga", 0.4745, 0.9392, 0.7092], ["Ga", 0.6514, 0.4913, 0.9472], ["O", 0.4887, 0.4875, 0.965], ["O", 0.4294, 0.7256, 0.8628], ["Ga", 0.4072, 0.8532, 0.8843], ["O", 0.1657, 0.8287, 0.9637], ["Sc", 0.268, 0.5066, 0.7801], ["Ga", 0.8413, 0.1465, 0.7155], ["Ga", 0.6934, 0.6737, 0.7805], ["Ga", 0.2551, 0.524, 0.8594], ["Ga", 0.3214, 0.4785, 0.9427], ["N", 0.6855, 0.6676, 0.7408], ["N", 0.2448, 0.3171, 0.9146], ["O", 0.3275, 0.1685, 0.635], ["O", 0.6654, 0.8512, 0.9616], ["O", 0.6693, 0.0545, 0.6938], ["N", 0.0925, 0.8262, 0.7515], ["Ga", 0.7964, 0.4265, 0.7166], ["Ga", 0.0098, 0.8487, 0.8168], ["O", 0.9285, 0.607, 0.7008], ["O", 0.8572, 0.6904, 0.7998], ["N", 0.9973, 0.4965, 0.96], ["N", 0.4632, 0.1489, 0.6807], ["O", 0.8053, 0.8795, 0.6842], ["Ga", 0.8614, 0.0225, 0.9447], ["Ga", 0.8663, 0.5223, 0.6581], ["O", 0.317, 0.5646, 0.8203], ["O", 0.4062, 0.4723, 0.867], ["N", 0.8259, 0.1712, 0.6399], ["O", 0.5785, 0.9633, 0.9061], ["Ga", 0.7078, 0.8274, 0.7204], ["N", 0.8808, 0.0079, 0.7365], ["Ga", 0.5333, 0.5056, 0.7226], ["O", 0.334, 0.1519, 0.9655], ["Ga", 0.8442, 0.9118, 0.8715], ["O", 0.6628, 0.8322, 0.6341], ["O", 0.3154, 0.9269, 0.8608], ["O", 0.5059, 0.7844, 0.7191], ["Ga", 0.1768, 0.9708, 0.8774], ["O", 0.1783, 0.3432, 0.6363], ["O", 0.9278, 0.609, 0.9027], ["Ga", 0.9311, 0.8352, 0.661], ["Ga", 0.3325, 0.9316, 0.8207], ["Ga", 0.9197, 0.0689, 0.7748], ["O", 0.7584, 0.0187, 0.8534], ["Sc", 0.5286, 0.6362, 0.8347], ["Ga", 0.1869, 0.1538, 0.9413], ["O", 0.2094, 0.5107, 0.6875], ["N", 0.8202, 0.1578, 0.9611], ["O", 0.2981, 0.2982, 0.8019], ["O", 0.3325, 0.0755, 0.7975], ["Ga", 0.4832, 0.3285, 0.6581], ["Ga", 0.4875, 0.8183, 0.9419], ["Ga", 0.8425, 0.3248, 0.9451], ["Sc", 0.0318, 0.344, 0.6624], ["Ga", 0.2135, 0.6861, 0.657], ["O", 0.4858, 0.4759, 0.6328], ["Ga", 0.0931, 0.6784, 0.773], ["Ga", 0.9333, 0.4618, 0.8797], ["N", 0.905, 0.0595, 0.9019], ["Ga", 0.7925, 0.9906, 0.6534], ["O", 0.652, 0.3348, 0.6359], ["O", 0.1891, 0.1459, 0.8625], ["O", 0.3355, 0.6544, 0.9651], ["O", 0.078, 0.283, 0.7742], ["N", 0.9913, 0.8577, 0.8588]]}, "definitions": "The barrier for holes is the channel's valence edge less the insulator's, and that for electrons is the insulator's conduction edge less the channel's. By our own rule, the glass's valence edge passes over one filled level for every 20 anions, which in oxides usually puts it 0.2 to 0.7 eV under the highest, and with nitrogen can put it further. Its conduction edge passes over up to as many empty levels that are spread over fewer than ten atoms.", "run_times": ["r²SCAN and HSE06 on the channel's crystal (8 atoms): 8 s on 16 vCPUs (Intel Xeon).", "melt, quench and vibrations of the glass with PET-MAD, 6 runs (129 atoms): 952 to 2,418 s each on 4 vCPUs (AMD EPYC, Intel Xeon).", "r²SCAN relaxation of the glass in the DFT code, 6 runs (129 atoms): 241 to 746 s each on 16 vCPUs (AMD EPYC, Intel Xeon).", "levels of the glass in the DFT code, once with HSE06 and twice with dielectric-dependent PBE0, 6 runs (129 atoms): 669 to 1,073 s each on 16 vCPUs (AMD EPYC, Intel Xeon).", "melt and quench of the insulator on the channel with PET-MAD, 10 runs (296 atoms): 931 to 2,031 s each on 16 vCPUs (AMD EPYC, Intel Xeon).", "r²SCAN relaxation of the stack in the DFT code, 10 runs (392 atoms): 174 to 614 s each on 16 vCPUs (AMD EPYC, Intel Xeon)."]}